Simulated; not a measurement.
{"formula": "LaIn5Al", "space_group": "P4/mmm", "property": "optical response and colour of a metal", "method": {"name": "r²SCAN", "program": "dft", "known_error": "In our tests on 21 metals, its reflectance near 633 nm missed the measured one by 4 percentage points in the median, but by 19 to 28 in copper, TiN and AuAl₂, and in an earlier test by 38 in VN."}, "notes": ["The spectrum is that of independent particles, without local fields or spin–orbit coupling. The free electrons' damping isn't calculated, but taken as 0.1 eV. The transitions between bands are smeared by 0.1 eV, and their lifetimes, which would smooth peaks and dips, are left out.", "A reflectance is a flat surface's at normal incidence, and the colour is that of its mirror reflection in daylight. They and ε are means over polarisations. The film is free-standing and has that mean ε, and the sunlight is AM1.5G. The sphere is far smaller than the wavelength, and a value for a range is a mean over photon energy.", "r²SCAN misplaces the f levels of La, so the transitions from or to them are unreliable.", "The lowest plasmon is taken as the first energy at which ε₁ rises through zero with an ε₂ under 2, or under 5 if that zero is sharp. The strongest peak of energy loss can lie far higher. Over 8 eV ε₁ often grazes zero, so the plasmon can be many eV wide, and another zero could have counted. Its energy hasn't been tested against measurement."], "values": {"unscreened_plasma_energy_of_free_electrons_eV": 6.26, "least_unscreened_plasma_energy_over_polarisations_eV": 6.04, "polarisation_of_plasmon_and_onset": "none, as they are those of the mean ε", "lowest_plasmon_eV": 11.71, "interband_onset_eV": null, "reflectance_percent": {"450 nm": 62, "550 nm": 67, "633 nm": 72, "650 nm": 73}, "permittivity_at_633_nm": {"ε1": -15, "ε2": 17}, "interband_ε2": {"0.5 eV": 98, "0.75 eV": 58, "1 eV": 50, "1.25 eV": 32, "1.5 eV": 25, "2 eV": 16, "3 eV": 13, "5 eV": 4.8}, "plasmonic_quality_−ε1/ε2_at_633_nm": 0.89, "colour_CIELAB": {"L*": 86, "a*": 1, "b*": 4, "C*": 4}, "sunlight_absorbed_by_an_opaque_piece_percent": 25, "daylight_through_a_10_nm_film_percent": 23, "width_of_hyperbolic_range_eV": 0.0, "absorption_of_a_small_sphere_in_water_um2_per_um3": {"400 to 700 nm": 15, "700 to 1350 nm": 2.7}, "mean_interband_ε2_from_800_to_2500_nm": 48}, "structure": {"cell": {"a": 4.933, "c": 7.573}, "sites": [["La", "1a", 0, 0, 0], ["In", "1c", 0.5, 0.5, 0], ["In", "4i", 0, 0.5, 0.2984], ["Al", "1b", 0, 0, 0.5]], "relaxed_in": "r²SCAN", "starting_structure": "a calculated one from the Alexandria database"}, "ground_state": {"method": "r²SCAN", "program": "dft", "energy_above_hull_meV_per_atom": 54, "magnetic_order": "none"}, "notes_on_the_results": {"notes": ["The free electrons' plasma energy is 6.26 eV (6.4 across c and 6.0 along c). With the transitions between bands, the lowest plasmon lies at 11.71 eV, where the mean ε₁ rises through zero and ε₂, with the free electrons' part, is 0.19.", "The mean ε₂ of the transitions between bands is already over 1 at 0.3 eV, the lowest energy that is looked at, so no onset is given. A clear window, in which it stays under 1 just above the plasmon, is looked for only where the plasmon lies under 5 eV.", "The absorption of a small sphere of it in water has no strong, clear peak between 0.5 and 5 eV, but rises to 75 μm² per μm³ by 5 eV. The sphere's plasmon needs ε₁ near −3.5 and a small ε₂."]}, "run_times": {"this_property": ["r²SCAN single point with independent-particle optics (7 atoms, 384 k-points, 192-point k-mesh for the optics, 104 bands, k·p interpolation between the k-points): 84 s on 4 vCPUs (AMD EPYC)."]}}